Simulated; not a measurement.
{"formula": "Sr3TeS2", "space_group": "Immm", "property": "Bader charges", "method": {"name": "r²SCAN+rVV10, with Bader's analysis of the density", "program": "our DFT code", "known_error": "In our tests on over 100 crystals, our DFT code's and VASP's mean charges of an element differed by 0.01 e in the median, and by about 0.3 e at most, in perchlorates, where our DFT code's match a calculation with all the electrons."}, "notes": ["A Bader charge is not an oxidation state: in a salt it's usually smaller, and in an alloy it also counts how the atoms share the space.", "Our own script averages the atoms' charges, and gives any maximum of the density on a bond between two like atoms of a non-metal or metalloid to those atoms.", "The values leave out spin–orbit coupling.", "The remaining notes are on the crystal's structure and ground state.", "The gap in r²SCAN+rVV10 is typically 20 to 30% too narrow, by our tests.", "With spin–orbit coupling a gap in r²SCAN+rVV10 is usually too narrow, so it needn't be nearer the real one than the gap without."], "structure": {"cell": {"a": 4.384, "b": 6.296, "c": 13.246}, "sites": [["Sr", "2a", 0, 0, 0], ["Sr", "4i", 0, 0, 0.3176], ["Te", "2d", 0.5, 0, 0.5], ["S", "4j", 0.5, 0, 0.165]], "relaxed_in": "r²SCAN+rVV10", "starting_structure": "a calculated one from the Alexandria database"}, "values": {"mean_charges_e": {"Sr": 1.51, "Te": -1.45, "S": -1.54}, "mean_basin_volumes_Å3": {"Sr": 19.6, "Te": 48.5, "S": 37.8}}, "ground_state": {"method": "r²SCAN+rVV10", "program": "our DFT code", "energy_above_hull_meV_per_atom": 55, "magnetic_order": "none"}, "run_times": {"this_property": ["Our DFT code, r²SCAN+rVV10 single point with Bader charges (6 atoms, 192 k-points): 13 s on 4 vCPUs (AMD EPYC)."]}}